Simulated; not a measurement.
{"formula": "Ba2HfZrO6", "space_group": "Fm-3m", "property": "band gap under pressure", "method": {"name": "r²SCAN, from cells of slightly less and more volume with the shape and atoms relaxed, at 0 K", "program": "dft", "known_error": "In our tests of r²SCAN on nine mostly stiff crystals without moments, the gap's dE/d ln V was on average 1.0 eV from the measured one and its dE/dP 7 meV per GPa, though a soft crystal's error per GPa can be many times that."}, "notes": ["The slopes leave out spin–orbit coupling, which can change them.", "The remaining notes are on the crystal's structure and ground state.", "The gap in r²SCAN is typically 20 to 30% too narrow, by our tests."], "structure": {"cell": {"a": 8.382}, "sites": [["Ba", "8c", 0.25, 0.25, 0.25], ["Hf", "4a", 0, 0, 0], ["Zr", "4b", 0.5, 0.5, 0.5], ["O", "24e", 0.2491, 0, 0]], "relaxed_in": "r²SCAN", "starting_structure": "a calculated one from the Alexandria database"}, "values": {"gap_slope_with_pressure_meV_per_GPa": 15.3, "gap_slope_with_log_volume_eV": -2.56, "least_direct_gap_slope_with_log_volume_eV": -2.56, "hydrostatic_bulk_modulus_GPa": 167}, "ground_state": {"method": "r²SCAN", "program": "dft", "energy_above_hull_meV_per_atom": 0, "band_gap_eV": 3.94, "band_gap_with_spin_orbit_eV": 3.88, "magnetic_order": "none"}, "notes_on_the_results": {"notes": ["With 2% less and more volume (steps of 0.02 in ln V), and the shape and atoms relaxed, the pressure changes by +3.49 and −3.20 GPa, which is a bulk modulus of 167 GPa.", "The r²SCAN gap changes by +51 meV when squeezed and by −52 meV when stretched, so dE/d ln V is −2.56 eV and dE/dP is 15.3 meV per GPa.", "The gap stays direct, so the least direct gap has nearly the same slope."]}, "run_times": {"this_property": ["r²SCAN relaxation in a fixed cell, 3 runs (10 atoms, 7×7×7 k-mesh): from 11 s (2 steps) to 15 s (3 steps) on 4 vCPUs (AMD EPYC), summing to 38 s.", "r²SCAN single point with band energies, 3 runs (10 atoms, 4×4×4 k-mesh, bands at 22 k-points): 7 to 8 s each on 4 vCPUs (AMD EPYC), summing to 22 s.", "Together these used 4.0 vCPU-minutes."]}}